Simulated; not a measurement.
{"formula": "Sr2Ca6Pt", "space_group": "Fm-3m", "property": "optical response and colour of a metal", "method": {"name": "r²SCAN", "program": "dft", "known_error": "In our tests on 21 metals, its reflectance near 633 nm missed the measured one by 4 percentage points in the median, but by 19 to 28 in copper, TiN and AuAl₂, and in an earlier test by 38 in VN."}, "notes": ["The spectrum is that of independent particles, without local fields or spin–orbit coupling. The free electrons' damping isn't calculated, but taken as 0.1 eV. The transitions between bands are smeared by 0.1 eV, and their lifetimes, which would smooth peaks and dips, are left out.", "A reflectance is a flat surface's at normal incidence, and the colour is that of its mirror reflection in daylight. They and ε are means over polarisations. The film is free-standing and has that mean ε, and the sunlight is AM1.5G. The sphere is far smaller than the wavelength, and a value for a range is a mean over photon energy.", "These are the figures of the magnetic order that is given, and can change much with that order. The plasma energy and colour can be far off if the moments are false.", "The lowest plasmon is taken as the first energy at which ε₁ rises through zero with an ε₂ under 2, or under 5 if that zero is sharp. The strongest peak of energy loss can lie far higher."], "caution": "The crystal's structure or ground state is in some doubt; see the notes after the results.", "structure": {"cell": {"a": 11.456}, "sites": [["Sr", "8c", 0.25, 0.25, 0.25], ["Ca", "24e", 0.2465, 0, 0], ["Pt", "4a", 0, 0, 0]], "relaxed_in": "r²SCAN", "starting_structure": "a calculated one from the Alexandria database"}, "values": {"unscreened_plasma_energy_of_free_electrons_eV": 2.93, "lowest_plasmon_eV": 4.37, "interband_onset_eV": null, "width_of_clear_window_above_plasmon_eV": 0.0, "reflectance_percent": {"450 nm": 59, "550 nm": 68, "633 nm": 68, "650 nm": 68}, "permittivity_at_633_nm": {"ε1": -8.0, "ε2": 6.6}, "interband_ε2": {"0.5 eV": 68, "0.75 eV": 37, "1 eV": 24, "1.25 eV": 16, "1.5 eV": 10, "2 eV": 6.2, "3 eV": 2.4, "5 eV": 2.3}, "plasmonic_quality_−ε1/ε2_at_633_nm": 1.2, "colour_CIELAB": {"L*": 86, "a*": -3, "b*": 9, "C*": 9}, "sunlight_absorbed_by_an_opaque_piece_percent": 32, "daylight_through_a_10_nm_film_percent": 58, "absorption_of_a_small_sphere_in_water_um2_per_um3": {"400 to 700 nm": 66, "700 to 1350 nm": 7.1}, "mean_interband_ε2_from_800_to_2500_nm": 27}, "ground_state": {"method": "r²SCAN", "program": "dft", "energy_above_hull_meV_per_atom": 11, "magnetic_order": "ferromagnetic"}, "notes_on_the_results": {"notes": ["With the transitions between bands, the lowest plasmon lies at 4.37 eV, where the mean ε₁ rises through zero and ε₂, with the free electrons' part, is 1.4.", "Up to 8 eV, the mean ε₂ of the transitions between bands has a local peak of 2.8 at 5.8 eV. It is already over 1 at 0.3 eV, the lowest energy that is looked at, so no onset is given. It is over 1 at the plasmon, so no clear window, in which it would stay under 1, opens there.", "Between 0.5 and 5 eV, a small sphere of it in water absorbs with its most prominent peak at 2.72 eV, where its cross-section for each volume is 127 μm² per μm³ and ε is −3.2 + 2.2i. The sphere's plasmon needs ε₁ near −3.5 and a small ε₂.", "The remaining notes are on the crystal's structure and ground state.", "DFT often gives a metal weak moments that the real one lacks, so this one's may not be real."]}, "run_times": {"this_property": ["r²SCAN single point with independent-particle optics (9 atoms, 6×6×6 k-mesh, 196 bands, k·p interpolation between the k-points, spin-polarised): 3.0 min on 4 vCPUs (AMD EPYC)."]}}